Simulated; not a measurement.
{"formula": "Pb3SnBr8", "space_group": "R-3m", "property": "refractive index and optical absorption", "method": {"name": "r²SCAN+rVV10 by independent particles, moved to HSE06's gap, without excitons, local fields, phonons or spin–orbit coupling", "program": "dft", "known_error": "In our tests on 54 crystals with direct gaps over 1.2 eV, it missed the refractive index measured below the gap by 3% on average, while Abbe numbers were about a quarter too high, and absorption near the edge was often only half the measured."}, "notes": ["Local fields would lower the index and the absorption most for light polarised perpendicular to its layers. In our tests on four layered semiconductors, that index less the one within the layers was 0.2 to 0.6 too high, so a large birefringence may be half the real one, and a small one many times too small or of the wrong sign. If p, d or f levels of Pb form a band edge, spin–orbit coupling mixes them, which can brighten a weak or forbidden transition, though not one that parity forbids, and can shrink the spread between polarisations.", "The onsets share the error of HSE06's gap. In our tests on ten halides of Tl or Pb, HSE06 without spin–orbit coupling missed the measured gap by 0.3 eV on average, either way.", "In our tests on five halides of Tl or Pb, HSE06's gap with the coupling was 0.4 to 1.0 eV narrower than the measured one.", "Coordinates of k are in the reciprocal axes of the conventional cell.", "The remaining notes are on the crystal's structure and ground state.", "Without spin–orbit coupling, the gap in r²SCAN+rVV10 of a halide of Tl or Pb is typically about 10% too narrow.", "With spin–orbit coupling a gap in r²SCAN+rVV10 is usually too narrow, so it needn't be nearer the real one than the gap without."], "caution": "Some of these results are doubtful; see the notes after them.", "values": {"refractive_index_at_long_wavelengths": 2.21, "electronic_permittivity": 4.89, "refractive_index_at_589_nm": 2.33, "refractive_index_at_589_nm_by_polarisation": {"across c": 2.36, "along c": 2.26}, "birefringence_at_long_wavelengths": 0.085, "birefringence_at_589_nm": 0.093, "abbe_number": 14, "onset_of_direct_absorption_at_1_per_μm_eV": 3.36, "onset_above_band_gap_eV": 0.48, "onset_of_direct_absorption_at_10_per_μm_eV": 4.25, "direct_absorption_at_589_nm_per_μm": 0, "efficiency_of_an_ideal_solar_cell_0.5_μm_thick_by_direct_absorption_percent": 2.8}, "structure": {"cell": {"a": 8.802, "c": 18.705}, "sites": [["Pb", "9d", 0.5, 0, 0.5], ["Sn", "3b", 0, 0, 0.5], ["Br", "6c", 0, 0, 0.2553], ["Br", "18h", 0.1645, 0.8355, 0.5882]], "relaxed_in": "r²SCAN+rVV10", "starting_structure": "a calculated one from the Alexandria database"}, "ground_state": {"method": "r²SCAN+rVV10", "program": "dft", "energy_above_hull_meV_per_atom": 43, "magnetic_order": "none"}, "notes_on_the_results": {"notes": ["Every transition is moved up by 0.49 eV, which makes the least direct gap 2.94 eV, as in HSE06. The band gap in HSE06 is 2.88 eV, and without phonons nothing is absorbed between the two.", "The transition across r²SCAN+rVV10's least direct gap, at the zone-boundary point k = (0, 0, 1.5), is weak: its Kane energy 2|p|²/m is 0.45 eV, as a mean over polarisations (0.00 across c and 1.3 along c). The first transition at that point whose mean Kane energy is 1 eV or more lies 1.57 eV higher.", "Direct absorption that is under 1 per μm, but can still matter in a thick piece, begins at the least direct gap of 2.94 eV.", "Some polarisation reaches 1 per μm at 2.99 eV, and at 3.57 eV all of them do, a spread of 0.58 eV. By axis, it is first reached at 3.57 eV across c and 2.99 eV along c.", "Up to 10 eV, the mean ε₂, smoothed by 0.1 eV, has peaks of 12 at 5.9 eV and 1.8 at 8.4 eV.", "Sunlight (AM1.5G) offers 2.5 mA/cm² above the band gap of 2.88 eV, of which a film 500 nm thick on a mirror, with no reflection at its front, absorbs 1.2 by direct transitions. With only the radiative loss of a perfect absorber with that gap, a film's efficiency would be 2.8%.", "Spin–orbit coupling, which is left out, narrows the least direct gap by 0.41 eV, and may move the onsets by as much. The Abbe number would be lower, with the edge so near to blue light. A solar cell's efficiency could be far from this one."]}, "run_times": {"this_property": ["HSE06 single point with band energies, 2 runs (12 atoms, 3×3×3 k-mesh): 13 s (bands at 1 k-point) and 15 s (bands at 3 k-points) on 16 vCPUs (AMD EPYC).", "r²SCAN+rVV10 single point with independent-particle optics (12 atoms, 50 k-points, 128 bands, k·p interpolation between the k-points): 43 s on 4 vCPUs (AMD EPYC).", "r²SCAN+rVV10 single point with independent-particle optics (12 atoms, 50 k-points, 1 k-point for the optics, 25 empty bands): 21 s on 4 vCPUs (AMD EPYC).", "Together these used 12 vCPU-minutes."]}}